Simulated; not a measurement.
{"formula": "Ga3AlO6", "space_group": "P-1", "property": "phonon spectrum", "method": {"name": "harmonic phonons by finite displacements in r²SCAN", "program": "The DFT code for the forces and phonopy 4.13 for the interpolation, with our own scripts for the force constants and sums", "known_error": "In our tests of r²SCAN on insulators without moments, the highest optical frequency at Γ, without any longitudinal shift, was typically 1.3% from the measured one (91 crystals) and the entropy at 298 K 1.2% (62), with nine in ten within about 6 and 4%, but one soft polar mode was 30% too low."}, "notes": ["The force constants are from frozen waves at 8 distinct wavevectors, on a superlattice that is at least 12 Å across.", "The LO–TO splitting is from Born charges and ε∞ found by perturbation theory with r²SCAN.", "The optical frequencies at Γ are without the shift of the longitudinal modes.", "The sums over the modes are given whether or not the crystal survives to each temperature, and leave out anharmonicity and thermal expansion.", "An instability between the calculated wavevectors could be missed, as could a weak one to a uniform strain.", "The Debye temperature is that of a Debye spectrum with the same mean frequency, and can lie far from the usual one, which rests on the sound waves.", "The dispersion's lines are in the reciprocal axes of the conventional cell, and run from Γ up to the wave that doubles the primitive cell. A point with * is interpolated, which is least sure for the lowest branches, and can make a real mode imaginary. At ζ = 0 the longitudinal modes have their shift for that direction.", "Wavevectors q are in the reciprocal axes of the conventional cell.", "The remaining notes are on the crystal's structure and ground state.", "The gap in r²SCAN is typically 20 to 30% too narrow, by our tests."], "values": {"has_imaginary_modes": false, "highest_frequency_cm-1": 823, "optical_frequencies_at_gamma_cm-1": [117, 123, 144, 156, 167, 169, 177, 184, 202, 204, 211, 216, 224, 237, 256, 282, 290, 301, 306, 318, 329, 336, 337, 365, 368, 391, 397, 401, 402, 441, 448, 458, 469, 469, 484, 498, 504, 510, 516, 549, 583, 588, 625, 635, 647, 652, 662, 666, 678, 678, 709, 719, 729, 738, 753, 754, 781], "highest_longitudinal_frequency_at_gamma_cm-1": 816, "frequencies_at_zone_boundary_cm-1": {"q = (0, 1/2, 1/2)": [75, 92, 119, 144, 149, 152, 158, 160, 172, 178, 184, 202, 204, 208, 213, 232, 249, 268, 268, 298, 309, 313, 320, 327, 341, 346, 355, 370, 371, 378, 394, 420, 434, 439, 452, 458, 470, 475, 489, 506, 521, 526, 550, 589, 626, 630, 632, 647, 656, 657, 661, 688, 696, 722, 740, 746, 749, 759, 771, 813], "q = (0, 0, 1/2)": [85, 87, 99, 136, 144, 151, 158, 174, 175, 179, 182, 187, 209, 211, 224, 234, 250, 254, 260, 300, 301, 311, 317, 318, 341, 366, 369, 371, 374, 377, 392, 419, 421, 454, 463, 469, 476, 484, 486, 508, 511, 526, 551, 591, 626, 631, 643, 655, 657, 661, 669, 690, 695, 721, 722, 731, 749, 755, 759, 823], "q = (0, 1/2, 0)": [90, 97, 115, 125, 136, 143, 155, 158, 176, 185, 188, 198, 207, 207, 218, 227, 246, 249, 268, 286, 297, 302, 302, 322, 330, 350, 364, 369, 388, 391, 414, 420, 434, 445, 461, 470, 472, 486, 500, 514, 527, 540, 551, 588, 626, 633, 641, 651, 662, 665, 668, 670, 678, 719, 729, 739, 753, 764, 773, 800], "q = (1/2, 0, 1/2)": [109, 112, 130, 138, 142, 149, 159, 176, 187, 187, 191, 208, 223, 226, 238, 238, 253, 258, 266, 285, 296, 302, 312, 332, 333, 358, 367, 377, 378, 392, 412, 413, 431, 436, 445, 458, 459, 464, 467, 489, 538, 546, 580, 592, 609, 613, 633, 645, 661, 662, 694, 698, 712, 716, 734, 738, 755, 759, 774, 784], "q = (1/2, 0, 0)": [115, 116, 124, 134, 150, 155, 167, 181, 190, 194, 199, 206, 221, 225, 232, 239, 249, 256, 261, 290, 295, 300, 317, 323, 345, 354, 356, 373, 377, 397, 412, 421, 428, 436, 452, 455, 459, 471, 485, 490, 531, 541, 569, 574, 614, 619, 642, 647, 667, 668, 689, 699, 701, 705, 742, 742, 754, 763, 775, 780], "q = (1/2, 1/2, 0)": [116, 131, 140, 141, 151, 155, 162, 173, 188, 190, 193, 205, 218, 231, 242, 242, 261, 262, 270, 282, 301, 302, 314, 323, 331, 344, 346, 379, 384, 387, 396, 416, 417, 433, 448, 452, 452, 465, 469, 486, 548, 549, 577, 582, 604, 610, 634, 636, 668, 672, 690, 704, 726, 727, 739, 741, 745, 754, 776, 778], "q = (1/2, 1/2, 1/2)": [122, 128, 130, 145, 150, 167, 170, 182, 187, 196, 202, 213, 217, 230, 231, 246, 255, 261, 265, 280, 290, 298, 314, 343, 345, 351, 354, 362, 373, 387, 401, 403, 416, 438, 448, 455, 463, 463, 475, 489, 546, 549, 561, 561, 610, 619, 638, 643, 674, 679, 692, 692, 714, 714, 742, 749, 753, 763, 772, 775]}, "dispersion_cm-1": {"(ζ, 0, 0)": {"ζ = 0": [0, 0, 0, 117, 123, 145, 156, 168, 169, 177, 186, 202, 206, 211, 216, 226, 242, 256, 282, 290, 301, 318, 326, 336, 337, 346, 365, 368, 391, 397, 402, 402, 448, 453, 460, 469, 471, 484, 499, 510, 516, 544, 558, 589, 618, 625, 637, 647, 652, 666, 678, 678, 709, 719, 729, 738, 746, 753, 780, 794], "ζ = 1/4*": [65, 70, 113, 125, 147, 152, 161, 171, 174, 187, 195, 203, 206, 213, 222, 234, 245, 248, 275, 296, 300, 311, 323, 328, 339, 353, 362, 374, 387, 393, 403, 414, 434, 447, 454, 462, 467, 480, 493, 499, 520, 546, 561, 585, 615, 619, 639, 650, 661, 667, 677, 687, 708, 711, 740, 741, 746, 759, 776, 789], "ζ = 1/2": [115, 116, 124, 134, 150, 155, 167, 181, 190, 194, 199, 206, 221, 225, 232, 239, 249, 256, 261, 290, 295, 300, 317, 323, 345, 354, 356, 373, 377, 397, 412, 421, 428, 436, 452, 455, 459, 471, 485, 490, 531, 541, 569, 574, 614, 619, 642, 647, 667, 668, 689, 699, 701, 705, 742, 742, 754, 763, 775, 780]}, "(0, ζ, 0)": {"ζ = 0": [0, 0, 0, 117, 123, 145, 156, 167, 169, 177, 184, 202, 204, 211, 216, 224, 242, 256, 282, 300, 306, 313, 318, 330, 337, 343, 366, 368, 391, 397, 402, 403, 443, 448, 458, 469, 484, 486, 502, 510, 516, 548, 554, 589, 625, 633, 647, 648, 652, 662, 666, 678, 678, 719, 729, 739, 749, 753, 780, 804], "ζ = 1/4*": [55, 62, 93, 116, 130, 148, 149, 157, 174, 178, 192, 202, 203, 213, 215, 228, 246, 249, 279, 296, 302, 307, 312, 322, 328, 351, 364, 369, 392, 393, 407, 412, 440, 444, 458, 469, 479, 488, 502, 513, 518, 546, 553, 587, 626, 632, 644, 651, 657, 662, 667, 674, 678, 719, 729, 739, 752, 755, 779, 802], "ζ = 1/2": [90, 97, 115, 125, 136, 143, 155, 158, 176, 185, 188, 198, 207, 207, 218, 227, 246, 249, 268, 286, 297, 302, 302, 322, 330, 350, 364, 369, 388, 391, 414, 420, 434, 445, 461, 470, 472, 486, 500, 514, 527, 540, 551, 588, 626, 633, 641, 651, 662, 665, 668, 670, 678, 719, 729, 739, 753, 764, 773, 800]}, "(0, 0, ζ)": {"ζ = 0": [0, 0, 0, 117, 123, 145, 156, 167, 169, 177, 190, 202, 209, 211, 216, 234, 256, 266, 282, 292, 306, 307, 318, 329, 336, 337, 365, 368, 391, 397, 402, 402, 443, 448, 458, 469, 484, 489, 502, 510, 516, 521, 552, 589, 625, 635, 647, 652, 662, 666, 678, 678, 685, 719, 723, 729, 739, 753, 780, 813], "ζ = 1/4*": [49, 56, 113, 114, 140, 147, 153, 163, 170, 175, 187, 194, 210, 211, 221, 238, 246, 255, 275, 304, 306, 312, 319, 322, 326, 343, 368, 370, 390, 392, 394, 412, 432, 449, 466, 468, 475, 485, 501, 506, 514, 523, 552, 590, 625, 634, 644, 653, 660, 663, 670, 686, 704, 706, 726, 727, 746, 754, 769, 819], "ζ = 1/2": [85, 87, 99, 136, 144, 151, 158, 174, 175, 179, 182, 187, 209, 211, 224, 234, 250, 254, 260, 300, 301, 311, 317, 318, 341, 366, 369, 371, 374, 377, 392, 419, 421, 454, 463, 469, 476, 484, 486, 508, 511, 526, 551, 591, 626, 631, 643, 655, 657, 661, 669, 690, 695, 721, 722, 731, 749, 755, 759, 823]}}, "density_of_states": {"bin_width_cm-1": 50, "percent_of_modes": [0, 2, 7, 10, 9, 6, 9, 8, 6, 9, 4, 4, 6, 7, 7, 5, 1]}, "mean_frequency_cm-1": 419, "mean_frequency_by_element_cm-1": {"Ga": 252, "Al": 405, "O": 505}, "debye_temperature_of_the_mean_frequency_K": 804, "widest_gap_cm-1": 0, "zero_point_energy_meV_per_atom": 78.0, "vibrational_free_energy_meV_per_atom": {"50 K": 78, "100 K": 77, "200 K": 71, "298 K": 58, "600 K": -14, "1000 K": -164}, "vibrational_entropy_J_per_K_mol_atoms": {"50 K": 0.5, "100 K": 2.9, "200 K": 9.3, "298 K": 15.5, "600 K": 29.8, "1000 K": 41.7}, "isochoric_heat_capacity_J_per_K_mol_atoms": {"50 K": 1.6, "100 K": 5.8, "200 K": 13.1, "298 K": 17.6, "600 K": 22.6, "1000 K": 24.0}, "isochoric_specific_heat_at_298_K_J_per_g_K": 0.53, "mean_on_site_force_constant_N_per_m": {"Ga": 352, "Al": 292, "O": 275}, "rms_displacement_along_one_axis_at_298_K_Å": {"Ga": 0.062, "Al": 0.062, "O": 0.07}, "rms_displacement_along_one_axis_at_0_K_Å": {"Ga": 0.035, "Al": 0.043, "O": 0.051}, "rms_displacement_by_axis_at_298_K_Å": {"Ga": {"a": 0.059, "b": 0.064, "c": 0.061}, "Al": {"a": 0.06, "b": 0.062, "c": 0.064}, "O": {"a": 0.066, "b": 0.071, "c": 0.071}}}, "structure": {"cell": {"a": 6.001, "b": 6.244, "c": 6.498, "alpha": 71.31, "beta": 62.51, "gamma": 76.06}, "sites": [["Ga", "2i", 0.0764, 0.3186, 0.1892], ["Ga", "2i", 0.1054, 0.1787, 0.7049], ["Ga", "2i", 0.401, 0.8149, 0.2957], ["Al", "2i", 0.4206, 0.6808, 0.8207], ["O", "2i", 0.0618, 0.6551, 0.0613], ["O", "2i", 0.1294, 0.9929, 0.248], ["O", "2i", 0.2335, 0.3286, 0.3884], ["O", "2i", 0.2851, 0.6709, 0.6145], ["O", "2i", 0.3706, 0.998, 0.7633], ["O", "2i", 0.4497, 0.352, 0.9365]], "relaxed_in": "r²SCAN", "starting_structure": "an ordered model of a disordered alloy, made by putting other elements into a structure from the Materials Project or the Crystallography Open Database and relaxing it with the learned potential PET-OMat"}, "ground_state": {"method": "r²SCAN", "program": "dft", "energy_above_hull_meV_per_atom": 3, "magnetic_order": "none"}, "notes_on_the_results": {"notes": ["The zone's boundary is listed only where a wave doubles the cell. The softest mode there has 73% of its kinetic energy on Ga and 21% on O, and moves the atoms mostly along a.", "The spectrum has no gap wider than 6 cm⁻¹."]}, "run_times": {"this_property": ["r²SCAN single point, 271 runs: from 6 s (20 atoms, 96 k-points) to 39 s (40 atoms, 48 k-points) on 16 vCPUs, summing to 85 min.", "r²SCAN DFPT permittivity and Born charges with their ground state (20 atoms, 48 k-points, further k-points of its own for the field's response): 1.7 min on 4 vCPUs (Intel Xeon Platinum 8259CL).", "phonopy, phonon spectrum and thermal properties from given force constants (20 atoms): 11 s on 4 vCPUs (AMD EPYC).", "phonopy, phonon density of states from given force constants (20 atoms): 16 s on 4 vCPUs (Intel Xeon).", "phonopy, phonon dispersion from given force constants (20 atoms): 2 s on 4 vCPUs (Intel Xeon).", "Together these used 23 vCPU-hours."]}}